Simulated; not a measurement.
{"formula": "BaMo2(PO4)3", "space_group": "R-3c", "property": "barrier to an atom's migration", "of": {"atom": "O", "mechanism": "vacancy", "path": "the easiest"}, "method": {"name": "a search for hops in the learned potential PET-OMat, which gave no path to be calculated in r²SCAN+U (U = 2.7 eV on Mo)", "program": "UPET 0.3.1 and ASE 3.30", "known_error": "Nonmetals' vacancies in metals weren't tested against measurements, but plain r²SCAN missed 15 measured barriers of other vacancies by 0.12 eV on average; none of those tests was on a magnet."}, "notes": ["Within one search, any second potential only recalculates the energies, with no atom moved, and its figures aren't given here.", "The remaining notes are on the crystal's structure and ground state.", "r²SCAN+U can choose the wrong magnetic order, or give one to a crystal that really has none."], "caution": "Some of these results are doubtful; see the notes after them.", "values": {"barrier_eV": null}, "structure": {"cell": {"a": 8.637, "c": 23.912}, "sites": [["Ba", "6b", 0, 0, 0], ["Mo", "12c", 0, 0, 0.1507], ["P", "18e", 0.2872, 0, 0.25], ["O", "36f", 0.0248, 0.1946, 0.9057], ["O", "36f", 0.0473, 0.2168, 0.1979]], "relaxed_in": "r²SCAN+U (U = 2.7 eV on Mo)", "starting_structure": "a measured one from the Crystallography Open Database"}, "ground_state": {"method": "r²SCAN+U", "program": "dft", "energy_above_hull_meV_per_atom": 22, "magnetic_order": "ferromagnetic", "kind_of_order_is_decided_in_this_method": false}, "notes_on_the_results": {"notes": ["No barrier is given, since the perfect crystal is unstable in the learned potential PET-OMat: relaxed from small random shifts, its atoms end up to 0.4 Å from their sites, and its energy falls by 13 meV per atom, which is too far for the search to follow hops between those sites. That rests on structures that the potential relaxed and DFT didn't.", "The remaining notes are on the crystal's structure and ground state.", "Its volume ends 6% larger than in the measured structure from which it began, which is beyond the usual error.", "The magnetic order is undecided, since the lowest states are too close to rank with confidence.", "In its magnetic order, a distortion strains the crystal by up to 0.7% and shifts atoms by up to 0.08 Å, which is averaged out in the structure that is given.", "The ground state's Fermi level lies about 0.2 eV below a gap of about 2.9 eV, with 2 holes between them for every 36 atoms.", "The crystal comes out as a metal with its U, which suits insulators: a U favours moments, and an order of charges or orbitals that would open a gap can be missed."]}, "run_times": {"this_property": ["The learned potential PET-OMat, relaxations and nudged elastic bands for a vacancy's hops, unfinished (71 atoms): 21 s on 16 vCPUs (Intel Xeon)."]}}